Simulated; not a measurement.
{"material": "Pd(111) on La₂SiO₅(−101) (X1 oxyorthosilicate structure)", "family": "metal films on oxides and halides", "design": {"metal": "Pd(111)", "substrate": "La2SiO5(-101)"}, "interface": "Pd(111) on La₂SiO₅(−101) (X1 oxyorthosilicate structure)", "metal_structure": "fcc", "model": "A clean film on a clean face, at 0 K. It is strained to a common cell with at least six of its atoms to a layer, and never to a smaller one or a multiple of that, even where the two lattices match, so it usually meets the face at many different sites. The work of adhesion is the work to part them, or twice the metal's surface energy if that is less. The contact angle follows from it by the Young–Dupré equation.", "method": "r²SCAN+rVV10 with PAW at 450 eV, in the DFT code. The learned potential PET-MAD searched for the face's reconstruction and the film's placing, and DFT relaxed the lowest that it found, with the ceramic's lower half held and the film's outer layers rigid. There is no dipole correction. Each material's crystal and surface energy, and an insulator's band edges, were calculated once beforehand, and aren't among this design's timed runs.", "check_against_measurements": {"summary": "The work of adhesion was compared with published wetting, mostly read at second hand (Harding 1970, Ogino 1973, Li 1992, Gladkikh 2015, and others). Nearly all is of liquid drops, whose works were divided by 0.78, the median ratio of the liquids' measured tensions to the calculated surface energies. On 46 pairs, changes were 0.73 J/m² off, against 0.84 for predicting none, but changes of substrate alone were no better than predicting none, and Fe, Co and Ni on silica came out about 1 J/m² too low. So the least change is supported only for a change of metal. A single contact angle, fitted to all pairs, does better, at 0.60. Pairs that reacted in the laboratory were left out, though some are allowed here, such as Ti on MgO. The angle was not scored, and the height and the barrier are unchecked. Three pairs that were found later, on Y₂O₃ and BaTiO₃, were missed by 0.4 to 0.6 J/m², and leave those figures nearly as they are. Only 16 of the listed crystals were compared, so the rest are unchecked, as are films of Sb, Bi and compounds.", "properties": {"work of adhesion": {"bar": "missed, with an error in a change of 0.73 J/m² where at most 0.45 was allowed, and 73% of signs right where 80% were needed", "least_change_taken_as_resolved": "0.8 J/m²"}}, "failed": {"a work of adhesion's change between two substrates": "an error in a change of 0.68 J/m², against a bar of 0.45 and 0.60 for predicting no change"}}, "work_of_adhesion_J_per_m2": 1.17, "work_to_part_J_per_m2": 1.17, "work_to_part_before_sides_relax_J_per_m2": 1.29, "work_to_part_by_PET_MAD_J_per_m2": 0.8, "given_back_as_sides_relax_J_per_m2": {"film": 0.04, "ceramic": 0.09}, "contact_angle_degrees": 112, "metal_surface_energy_J_per_m2": 1.89, "ceramic_surface_energy_mean_of_both_faces_J_per_m2": 0.92, "first_layer_above_highest_ceramic_atom_angstrom": 1.97, "first_layer_to_nearest_ceramic_atom": {"Pd–O": {"least_angstrom": 2.1, "mean_angstrom": 2.75, "film_atoms": 11, "film_atoms_near_the_least": 4, "near_means_within_angstrom": 0.35}, "Pd–La": {"least_angstrom": 2.94, "mean_angstrom": 3.38, "film_atoms": 11, "film_atoms_near_the_least": 5, "near_means_within_angstrom": 0.35}, "Pd–Si": {"least_angstrom": 3.24, "mean_angstrom": 3.9, "film_atoms": 11, "film_atoms_near_the_least": 5, "near_means_within_angstrom": 0.35}}, "in_the_top_angstrom_of_a_cell_of_the_bare_face": "5 O and 2 La", "area_angstrom2": 72.4, "film_principal_strains": [0.0379, -0.0326], "angle_as_laid_between_film_shortest_in_plane_bond_and_face_shortest_repeat_degrees": 18.0, "k_mesh": [4, 3, 1], "electron_barrier_with_HSE06_edges_eV": 3.44, "ceramic_HSE06_gap_on_its_mesh_eV": 6.28, "barrier_range_over_the_middle_atoms_eV": 0.36, "barrier_definition": "The bulk's HSE06 conduction edge, lined up on the electrostatic potential at the slab's middle atoms, less the slab's r²SCAN+rVV10 Fermi level. The range is the span of those atoms' line-ups. That span is between single sites of a thin, relaxed slab, and isn't the mean's error. In 173 test designs the innermost atoms alone moved the mean by at most about 0.25 eV.", "bulk_HSE06_and_r2SCAN_edges_seconds_on_16_CPUs": 377, "crystals": ["La₂SiO₅ is indexed in P21/c, with a = 9.288 Å, b = 7.463 Å, c = 7.031 Å, β = 108.5°, as DFT relaxed it. It started from the Materials Project's entry mp-5152, which PET-MAD relaxed first."], "structure_relaxed_by_PET_MAD": {"cell_angstrom": [[0.0, 7.463, 0.0], [-9.705, 0.0, 0.0], [0.0, 0.0, 31.356]], "elements": ["O", "O", "O", "O", "O", "La", "La", "Si", "Si", "La", "La", "O", "O", "O", "O", "O", "O", "O", "O", "O", "O", "La", "La", "Si", "Si", "La", "La", "O", "O", "O", "O", "O", "O", "O", "O", "O", "O", "La", "La", "Si", "Si", "La", "La", "O", "O", "O", "O", "O", "O", "O", "O", "O", "O", "La", "La", "Si", "Si", "La", "La", "O", "O", "O", "O", "O", "Pd", "Pd", "Pd", "Pd", "Pd", "Pd", "Pd", "Pd", "Pd", "Pd", "Pd", "Pd", "Pd", "Pd", "Pd", "Pd", "Pd", "Pd", "Pd", "Pd", "Pd", "Pd", "Pd", "Pd", "Pd", "Pd", "Pd", "Pd", "Pd", "Pd", "Pd", "Pd", "Pd", "Pd", "Pd", "Pd", "Pd", "Pd", "Pd", "Pd", "Pd", "Pd", "Pd", "Pd"], "positions_angstrom": [[-1.15, 0.616, 5.5], [-4.599, 3.894, 5.762], [-7.136, 2.738, 5.928], [-2.465, 5.598, 6.047], [-7.154, 6.542, 6.165], [-2.511, 2.685, 6.361], [-8.574, 0.905, 6.425], [-1.699, 6.926, 6.542], [-5.698, 3.066, 6.633], [-8.412, 4.7, 6.858], [-4.842, 6.151, 6.825], [-0.263, 2.878, 7.126], [-4.922, 1.775, 7.206], [-0.341, 6.518, 7.402], [-2.771, 0.322, 7.454], [-6.142, 4.211, 7.765], [-2.663, 3.203, 8.635], [-6.057, 7.144, 8.937], [-8.469, 0.986, 8.927], [-3.936, 5.603, 9.116], [-8.627, 4.664, 9.195], [-3.975, 1.092, 9.443], [-0.358, 2.798, 9.576], [-3.194, 4.318, 9.734], [-7.126, 0.577, 9.789], [-0.274, 6.537, 9.946], [-6.35, 4.889, 10.086], [-1.666, 0.945, 10.34], [-6.379, 1.868, 10.385], [-1.83, 4.703, 10.556], [-4.241, 3.455, 10.637], [-7.688, 6.955, 10.896], [-4.127, 0.523, 11.836], [-7.559, 4.013, 12.097], [-0.254, 2.758, 12.145], [-5.43, 5.627, 12.33], [-0.429, 6.525, 12.381], [-5.454, 2.573, 12.698], [-1.832, 0.951, 12.773], [-4.664, 6.893, 12.949], [-8.609, 3.144, 13.0], [-1.749, 4.655, 13.156], [-7.851, 6.402, 13.282], [-3.186, 2.801, 13.563], [-7.866, 1.851, 13.601], [-3.296, 6.482, 13.755], [-5.68, 0.303, 13.884], [-9.167, 4.245, 14.089], [-5.665, 3.118, 15.036], [-8.976, 7.23, 15.29], [-1.703, 1.023, 15.28], [-6.906, 5.603, 15.419], [-1.849, 4.639, 15.569], [-6.89, 1.18, 16.074], [-3.294, 2.805, 16.03], [-6.113, 4.357, 16.033], [-0.375, 0.614, 16.132], [-3.212, 6.536, 16.296], [-9.333, 4.776, 16.447], [-4.601, 0.914, 16.799], [-9.35, 1.91, 16.766], [-4.685, 4.748, 16.691], [-7.184, 3.554, 16.982], [-0.942, 6.905, 17.137], [-8.48, 6.57, 19.128], [-7.566, 11.347, 19.094], [-6.762, 8.624, 19.13], [-11.152, 7.265, 19.142], [-10.271, 4.54, 19.179], [-9.382, 9.327, 19.013], [-13.867, 8.026, 18.915], [-12.903, 5.209, 19.13], [-12.031, 9.999, 19.062], [-15.535, 5.94, 19.104], [-14.652, 10.672, 19.162], [-8.324, 8.167, 21.361], [-7.434, 5.43, 21.36], [-6.535, 10.184, 21.4], [-10.951, 8.84, 21.351], [-10.081, 6.119, 21.407], [-9.175, 10.846, 21.357], [-13.598, 9.493, 21.35], [-12.743, 6.842, 21.303], [-11.849, 11.54, 21.392], [-15.375, 7.474, 21.359], [-14.485, 4.776, 21.395], [-8.115, 9.722, 23.609], [-7.233, 7.009, 23.609], [-6.35, 4.295, 23.609], [-10.762, 10.401, 23.609], [-9.88, 7.687, 23.609], [-8.997, 4.973, 23.609], [-13.408, 11.079, 23.609], [-12.526, 8.366, 23.609], [-11.644, 5.652, 23.609], [-15.173, 9.044, 23.609], [-14.291, 6.33, 23.609], [-8.703, 6.556, 25.856], [-7.821, 11.305, 25.856], [-6.939, 8.592, 25.856], [-11.35, 7.235, 25.856], [-10.468, 4.521, 25.856], [-9.585, 9.27, 25.856], [-13.997, 7.913, 25.856], [-13.114, 5.199, 25.856], [-12.232, 9.948, 25.856], [-15.761, 5.878, 25.856], [-14.879, 10.627, 25.856]]}, "structure_relaxed_by_DFT": {"cell_angstrom": [[0.0, 7.463, 0.0], [-9.705, 0.0, 0.0], [0.0, 0.0, 31.356]], "elements": ["O", "O", "O", "O", "O", "La", "La", "Si", "Si", "La", "La", "O", "O", "O", "O", "O", "O", "O", "O", "O", "O", "La", "La", "Si", "Si", "La", "La", "O", "O", "O", "O", "O", "O", "O", "O", "O", "O", "La", "La", "Si", "Si", "La", "La", "O", "O", "O", "O", "O", "O", "O", "O", "O", "O", "La", "La", "Si", "Si", "La", "La", "O", "O", "O", "O", "O", "Pd", "Pd", "Pd", "Pd", "Pd", "Pd", "Pd", "Pd", "Pd", "Pd", "Pd", "Pd", "Pd", "Pd", "Pd", "Pd", "Pd", "Pd", "Pd", "Pd", "Pd", "Pd", "Pd", "Pd", "Pd", "Pd", "Pd", "Pd", "Pd", "Pd", "Pd", "Pd", "Pd", "Pd", "Pd", "Pd", "Pd", "Pd", "Pd", "Pd", "Pd", "Pd", "Pd", "Pd"], "positions_angstrom": [[-1.15, 0.616, 5.5], [-4.599, 3.894, 5.762], [-7.136, 2.738, 5.928], [-2.465, 5.598, 6.047], [-7.154, 6.542, 6.165], [-2.511, 2.685, 6.361], [-8.574, 0.905, 6.425], [-1.699, 6.926, 6.542], [-5.698, 3.066, 6.633], [-8.412, 4.7, 6.858], [-4.842, 6.151, 6.825], [-0.263, 2.878, 7.126], [-4.922, 1.775, 7.206], [-0.341, 6.518, 7.402], [-2.771, 0.322, 7.454], [-6.142, 4.211, 7.765], [-2.663, 3.203, 8.635], [-6.057, 7.144, 8.937], [-8.469, 0.986, 8.927], [-3.936, 5.603, 9.116], [-8.627, 4.664, 9.195], [-3.975, 1.092, 9.443], [-0.358, 2.798, 9.576], [-3.194, 4.318, 9.734], [-7.126, 0.577, 9.789], [-0.274, 6.537, 9.946], [-6.35, 4.889, 10.086], [-1.666, 0.945, 10.34], [-6.379, 1.868, 10.385], [-1.83, 4.703, 10.556], [-4.241, 3.455, 10.637], [-7.688, 6.955, 10.896], [-4.125, 0.491, 11.841], [-7.551, 3.99, 12.103], [-0.253, 2.732, 12.155], [-5.445, 5.598, 12.359], [-0.429, 6.513, 12.388], [-5.451, 2.548, 12.665], [-1.837, 0.923, 12.749], [-4.663, 6.865, 12.954], [-8.601, 3.116, 12.998], [-1.733, 4.63, 13.127], [-7.838, 6.361, 13.257], [-3.176, 2.785, 13.564], [-7.85, 1.83, 13.605], [-3.296, 6.447, 13.767], [-5.677, 0.285, 13.888], [-9.155, 4.223, 14.09], [-5.641, 3.12, 15.021], [-8.963, 7.207, 15.28], [-1.706, 0.989, 15.274], [-6.9, 5.592, 15.44], [-1.843, 4.599, 15.569], [-6.883, 1.161, 16.018], [-3.302, 2.774, 15.972], [-6.106, 4.335, 16.033], [-0.366, 0.593, 16.114], [-3.199, 6.502, 16.269], [-9.312, 4.774, 16.41], [-4.597, 0.876, 16.772], [-9.343, 1.888, 16.756], [-4.69, 4.725, 16.733], [-7.18, 3.516, 16.969], [-0.929, 6.879, 17.125], [-8.458, 6.577, 19.128], [-7.552, 11.351, 19.08], [-6.734, 8.631, 19.137], [-11.135, 7.288, 19.127], [-10.251, 4.555, 19.192], [-9.366, 9.337, 19.005], [-13.83, 8.028, 18.914], [-12.884, 5.225, 19.154], [-12.005, 10.016, 19.08], [-15.524, 5.954, 19.108], [-14.629, 10.684, 19.139], [-8.314, 8.183, 21.345], [-7.424, 5.437, 21.351], [-6.53, 10.209, 21.374], [-10.941, 8.846, 21.337], [-10.08, 6.145, 21.389], [-9.164, 10.853, 21.344], [-13.595, 9.507, 21.333], [-12.741, 6.857, 21.297], [-11.841, 11.55, 21.391], [-15.364, 7.485, 21.354], [-14.481, 4.786, 21.382], [-8.127, 9.736, 23.583], [-7.245, 7.022, 23.583], [-6.363, 4.309, 23.583], [-10.774, 10.415, 23.583], [-9.892, 7.701, 23.583], [-9.01, 4.987, 23.583], [-13.421, 11.093, 23.583], [-12.538, 8.379, 23.583], [-11.656, 5.666, 23.583], [-15.185, 9.058, 23.583], [-14.303, 6.344, 23.583], [-8.715, 6.57, 25.83], [-7.833, 11.319, 25.83], [-6.951, 8.605, 25.83], [-11.362, 7.248, 25.83], [-10.48, 4.535, 25.83], [-9.598, 9.284, 25.83], [-14.009, 7.927, 25.83], [-13.127, 5.213, 25.83], [-12.244, 9.962, 25.83], [-15.773, 5.892, 25.83], [-14.891, 10.641, 25.83]]}, "run_times": ["search of a film's placings with PET-MAD (108 atoms): 81 s on 16 vCPUs (Intel Xeon).", "r²SCAN+rVV10 relaxation of a slab, 5 runs (44 to 108 atoms): 41 to 312 s each on 16 vCPUs (AMD EPYC, Intel Xeon).", "r²SCAN+rVV10 levels of a slab (108 atoms): 189 s on 16 vCPUs (Intel Xeon)."]}